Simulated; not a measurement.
{"formula": "Y3BiO7", "space_group": "Cmcm", "property": "orbital make-up of the electronic states", "method": {"name": "r²SCAN, with Löwdin's projections of the states", "program": "our DFT code", "known_error": "In our tests on 61 crystals, our DFT code and VASP agreed within 0.05 eV on a centre and 1 point on a share nine times in ten, but another choice of orbitals often changes a share by 10 to 60% of itself, and typically moves a centre by 0.1 eV, or by 0.3 for an early metal's d and 0.7 for a metal's p."}, "notes": ["Our DFT code projects the states on free atoms' orbitals, made orthogonal by Löwdin's method, and our own script averages over energy, so counts and shares are approximate.", "A shell's centre is the mean energy of the middle 80% of its filled states, over all its element's atoms, and its marks are the means around their 10% and 90% points. Its count includes its share of the bonds, so a formally empty shell has one too.", "What a shell has below the lowest energy that is counted, as in the 2s bands of N, O and F, is left out, so its count can be short.", "Energies are from the valence-band top, and states are counted down to −12 eV, or −17 for Bi 6s. A shell may have gaps between its marks, so its centre is a mean and needn't be a level. Weight in a distant band can pull a mark far out, and the centre too.", "The shares of the highest filled and the lowest empty state are means over any states that are degenerate with them. Those within 0.3 eV can differ, since a flatter band nearby can outweigh that state.", "The rest of the states lies in shells that aren't named, such as most elements' outer s, or in no orbital, as between the atoms. Most metals' empty p shells aren't projected on, so their neighbours' counts and shares take in part of that weight.", "The d shell of Y is wide enough to take in part of the neighbours' states, so its weight in the filled states can be too high.", "These states are calculated without spin–orbit coupling, which would split Bi 6p.", "The remaining notes are on the crystal's structure and ground state.", "The gap in r²SCAN is typically 20 to 30% too narrow, by our tests."], "caution": "The crystal's structure or ground state is in some doubt; see the notes after the results.", "structure": {"cell": {"a": 7.518, "b": 10.638, "c": 7.605}, "sites": [["Y", "4a", 0, 0, 0], ["Y", "8g", 0.2339, 0.2644, 0.25], ["Bi", "4b", 0, 0.5, 0], ["O", "4c", 0, 0.1372, 0.25], ["O", "4c", 0, 0.4169, 0.25], ["O", "4c", 0, 0.8689, 0.25], ["O", "16h", 0.2073, 0.3736, 0.53]], "relaxed_in": "r²SCAN", "starting_structure": "a calculated one from the Alexandria database"}, "values": {"filled_shells": {"Y 4d": {"electrons_per_atom": 1.1, "centre_eV": -2.43, "lower_mark_eV": -4.2, "upper_mark_eV": -1.1}, "Bi 6s": {"electrons_per_atom": 0.9, "centre_eV": -9.05, "lower_mark_eV": -9.6, "upper_mark_eV": -6.9}, "Bi 6p": {"electrons_per_atom": 1.1, "centre_eV": -4.48, "lower_mark_eV": -5.6, "upper_mark_eV": -2.8}, "O 2p": {"electrons_per_atom": 5.0, "centre_eV": -2.1, "lower_mark_eV": -4.3, "upper_mark_eV": -0.7}}, "shares_within_0.3_eV_of_the_valence_band_top_percent": {"O 2p": 94, "Y 4d": 3, "the rest": 3}, "shares_within_0.3_eV_of_the_conduction_band_bottom_percent": {"O 2p": 50, "Bi 6s": 28, "Y 4d": 5, "the rest": 16}, "shares_of_the_highest_filled_state_percent": {"O 2p": 96, "Y 4d": 1, "the rest": 2}, "shares_of_the_lowest_empty_state_percent": {"O 2p": 47, "Bi 6s": 27, "Y 4d": 5, "the rest": 22}}, "ground_state": {"method": "r²SCAN", "program": "our DFT code", "energy_above_hull_meV_per_atom": 11, "magnetic_order": "none"}, "notes_on_the_results": {"notes": ["The remaining notes are on the crystal's structure and ground state.", "The crystal lies 11 meV per atom above another structure of this formula, one built by analogy with a form of Tb₃SbO₇, in space group P-1."]}, "run_times": {"this_property": ["Our DFT code, r²SCAN single point with density of states (22 atoms, 4×4×4 k-mesh, 648-point k-mesh for the density of states): 27 s on 16 vCPUs (AMD EPYC)."]}}